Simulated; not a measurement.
{"formula": "Mg2CdO3", "space_group": "Cc", "property": "Seebeck coefficient against doping and temperature", "of": {"carriers": "holes"}, "method": {"name": "Boltzmann equation at a constant relaxation time, on HSE06's bands with spin–orbit coupling, as our own script fitted them to its levels and r²SCAN's", "program": "The DFT code and BoltzTraP2 26.3.1", "known_error": "In our only tests with gaps over 1 eV in r²SCAN, on three oxides and TiCoSb, whose gaps reach 2.2 eV, it fell short of all 14 measured coefficients, typically by a third."}, "notes": ["BoltzTraP2 interpolated the bands from 227 k-points that symmetry leaves distinct, and misses further points near the edges by about 1 meV.", "Each mass is that of one parabolic band with as many holes and the same conductivity or Seebeck coefficient.", "The values without an axis are for grains of all orientations side by side. In so low a symmetry the axes are the conductivity's principal ones, which are found anew at each doping and temperature.", "While one sign of carrier conducts, the coefficient depends on how the relaxation time changes with energy, and not on its length. The second set of values has scattering in proportion to the density of states, which in doped crystals missed measurements by more, nearly always falling short, and sometimes had the wrong sign.", "Doping only moves the Fermi level in the static crystal's bands, which is crude at 10²¹ per cm³. Phonon drag and polarons are left out, and whether the crystal can be so doped or so heated isn't calculated.", "The remaining notes are on the crystal's structure and ground state.", "The gap of an oxide of Zn, Cd, In or tetravalent Sn in r²SCAN is often half the real one."], "caution": "Some of these results are doubtful; see the notes after them.", "structure": {"cell": {"a": 5.773, "b": 10.069, "c": 5.73, "beta": 108.78}, "sites": [["Mg", "4a", 0, 0.0827, 0], ["Mg", "4a", 0.0006, 0.2448, 0.4994], ["Cd", "4a", 0.0028, 0.4135, 0.0071], ["O", "4a", 0.3568, 0.0992, 0.1043], ["O", "4a", 0.362, 0.2666, 0.6335], ["O", "4a", 0.4041, 0.4187, 0.1359]], "relaxed_in": "r²SCAN", "starting_structure": "a calculated one from the Alexandria database"}, "values": {"net_doping_per_cm3": [1e+18, 1e+19, 1e+20, 1e+21], "seebeck_coefficient_microvolt_per_K": {"300 K": [732, 534, 337, 150], "600 K": [803, 605, 407, 211], "900 K": [846, 648, 450, 254]}, "seebeck_coefficient_with_scattering_by_density_of_states_microvolt_per_K": {"300 K": [674, 476, 280, 106], "600 K": [766, 567, 370, 179], "900 K": [814, 616, 418, 223]}, "seebeck_coefficient_by_axis_microvolt_per_K": {"best conducting": {"300 K": [734, 536, 339, 153], "600 K": [800, 601, 403, 206], "900 K": [829, 631, 432, 233]}, "second": {"300 K": [717, 519, 321, 127], "600 K": [791, 592, 395, 202], "900 K": [861, 663, 465, 275]}, "third": {"300 K": [756, 558, 361, 172], "600 K": [856, 658, 460, 269], "900 K": [925, 727, 529, 334]}}, "conductivity_over_relaxation_time_1e18_per_ohm_m_s": {"300 K": [0.0061, 0.061, 0.6, 5.3], "600 K": [0.0043, 0.043, 0.43, 4.0], "900 K": [0.0034, 0.034, 0.34, 3.2]}, "conductivity_over_relaxation_time_by_axis_1e18_per_ohm_m_s": {"best conducting": {"300 K": [0.013, 0.13, 1.3, 12], "600 K": [0.0095, 0.095, 0.94, 8.8], "900 K": [0.0071, 0.071, 0.7, 6.6]}, "second": {"300 K": [0.0038, 0.038, 0.37, 2.9], "600 K": [0.0023, 0.023, 0.23, 2.0], "900 K": [0.0018, 0.018, 0.18, 1.7]}, "third": {"300 K": [0.0012, 0.012, 0.12, 1.2], "600 K": [0.0011, 0.011, 0.11, 1.1], "900 K": [0.0012, 0.012, 0.12, 1.2]}}, "fermi_level_below_the_valence_band_top_eV": {"300 K": [-0.16, -0.1, -0.04, 0.03], "600 K": [-0.38, -0.26, -0.14, -0.01], "900 K": [-0.62, -0.44, -0.26, -0.07]}, "conductivity_mass_in_electron_masses": {"300 K": [4.6, 4.6, 4.7, 5.3], "600 K": [6.5, 6.5, 6.6, 7.1], "900 K": [8.3, 8.3, 8.4, 8.8]}, "seebeck_mass_in_electron_masses": {"300 K": [6.3, 6.4, 6.3, 6.1], "600 K": [5.5, 5.5, 5.5, 5.3], "900 K": [5.1, 5.1, 5.1, 5.0]}, "highest_power_factor_over_relaxation_time_1e10_W_per_m_K2_s": {"300 K": 12, "600 K": 18, "900 K": 21}, "doping_at_that_power_factor_per_cm3": {"300 K": 7e+20, "600 K": 1e+21, "900 K": 1e+21}, "seebeck_coefficient_at_that_power_factor_microvolt_per_K": {"300 K": 173, "600 K": 211, "900 K": 254}, "gap_of_these_bands_eV": 3.2}, "ground_state": {"method": "r²SCAN", "program": "dft", "energy_above_hull_meV_per_atom": 126, "magnetic_order": "none"}, "notes_on_the_results": {"notes": ["The bands are r²SCAN's, corrected by a fit to HSE06's own levels at 40 k-points. Near the edges the fit misses a point that is left out of it by about 2 meV, on average.", "The bands have a gap of 3.20 eV, against a gap of 2.23 eV in r²SCAN with spin–orbit coupling.", "Within 0.3 eV of their top, the valence bands have maxima at the zone-boundary point k = (0, 1, 0) (one valley), at Γ (one valley, 0.18 eV lower), at Γ (one valley, 0.22 eV lower) and at the zone-boundary point k = (0, 0, 0.5) (one valley, 0.23 eV lower). Here k is in the reciprocal axes of the conventional cell. Valleys with a barrier of under 15 meV between them count as one.", "The highest power factor is sought among the dopings of 10¹⁷ to 10²¹ per cm³ that give the coefficient the carriers' own sign, and leave the Fermi level within 0.5 eV of the gap. At 600 and 900 K it is still rising at one of those limits.", "The remaining notes are on the crystal's structure and ground state.", "Another structure of this formula, one from OQMD in space group P-3m1, lies 72 meV per atom below the crystal."]}, "run_times": {"this_property": ["r²SCAN+SOC single point with band energies, 4 runs (12 atoms, 4×4×4 k-mesh): from 17 s (bands at 10 k-points) to 48 s (bands at 133 k-points) on 16 vCPUs (Intel Xeon), summing to 2.1 min.", "Gaussian-process model of a hybrid's correction to the bands, 3 runs: 1 to 2 s each on 4 vCPUs (AMD EPYC), summing to 5 s.", "HSE06+SOC single point with band energies, 2 runs (12 atoms, 3×3×3 k-mesh, light settings): 48 s (bands at 12 k-points) and 2.8 min (bands at 18 k-points) on 16 vCPUs.", "BoltzTraP2, band interpolation and Boltzmann transport (12 atoms, 20 bands, 227 irreducible k-points): 12 s on 4 vCPUs (AMD EPYC).", "BoltzTraP2, band interpolation and search for valleys (12 atoms, 20 bands, 227 irreducible k-points): 6 s on 4 vCPUs (AMD EPYC).", "Together these used 91 vCPU-minutes."]}}